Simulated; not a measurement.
{"formula": "MoRh6In", "space_group": "P4/mmm", "property": "relaxed structure and formation energy", "method": {"name": "r²SCAN", "program": "dft", "known_error": "On alloys and other crystals with few anions or none in our tests, it missed measured formation enthalpies by 0.05 eV per atom and volumes by 1.5% on average. Its competing phases and elements may have used any of our builds. Put on one zero, their energies agreed within 0.13 meV per atom in nine of ten, but about one magnetic run in fifty ended in another state."}, "notes": ["A learned potential took the relaxation's first steps, and DFT finished it. No distortion of lower symmetry was looked for, except any that an order of spins or orbitals brings, so the crystal may be unstable against one.", "The hull is built from a list of measured and predicted phases of these elements, in the same method. Most of those were relaxed by a learned potential and then loosely by DFT, which in a few left the potential's cell as it was.", "In our tests the cohesive energies of 22 transition metals missed by 0.4 eV per atom on average, and a compound carries its elements' errors in proportion.", "The states at the Fermi level are averaged over about 0.1 eV.", "A label such as Rh1 counts that element's sites, in the structure's order.", "The formation energy is relative to bcc Mo, fcc Rh and tetragonal In.", "Our list of phases has no other structure of this formula, so none was compared."], "values": {"formation_energy_eV_per_atom": -0.269, "energy_above_hull_meV_per_atom": 0, "cohesive_energy_eV_per_atom": 5.35, "band_gap_eV": 0.0, "states_at_fermi_level_per_eV_per_atom": 0.67, "unenhanced_sommerfeld_coefficient_mJ_per_K2_per_mol_of_atoms": 1.58, "density_g_per_cm3": 11.81, "volume_Å3_per_atom": 14.56, "magnetic_order": "none", "dimensions_of_bonding": 3, "is_polar": false, "nearest_neighbours_Å": {"Mo–Rh": 2.67, "Rh–Rh": 2.67, "Rh–In": 2.74}, "neighbours": {"Mo": "12 Rh (8 at 2.67 and 4 at 2.74 Å) [cuboctahedron]", "Rh1": "8 Rh at 2.67 Å and 4 Mo at 2.74 Å [cuboctahedron]", "Rh2": "4 In at 2.74 Å and 8 Rh at 2.82 Å [cuboctahedron]", "Rh3": "2 Mo at 2.67 Å, 8 Rh (2 at 2.67, 4 at 2.74 and 2 at 2.82 Å) and 2 In at 2.82 Å [cuboctahedron]", "In": "12 Rh (4 at 2.74 and 8 at 2.82 Å) [cuboctahedron]"}, "shortest_distances_of_other_pairs_Å": {"Mo–Mo": 3.87, "In–In": 3.87, "Mo–In": 3.89}, "lowest_mixture_of_other_formulas": [{"formula": "MoRh8", "space_group": "I4/mmm", "share_of_atoms": 0.45, "formation_energy_eV_per_atom": -0.137, "structure_is_from": "OQMD"}, {"formula": "MoRh3", "space_group": "P6_3/mmc", "share_of_atoms": 0.3, "formation_energy_eV_per_atom": -0.262, "structure_is_from": "the Materials Project"}, {"formula": "RhIn", "space_group": "Pm-3m", "share_of_atoms": 0.25, "formation_energy_eV_per_atom": -0.515, "structure_is_from": "the Materials Project"}], "energy_above_that_mixture_meV_per_atom": 0}, "structure": {"cell": {"a": 3.87, "c": 7.779}, "sites": [["Mo", "1a", 0, 0, 0], ["Rh", "1c", 0.5, 0.5, 0], ["Rh", "1d", 0.5, 0.5, 0.5], ["Rh", "4i", 0, 0.5, 0.2362], ["In", "1b", 0, 0, 0.5]], "relaxed_in": "r²SCAN", "before_relaxation": {"source": "a guess, made by putting other elements into another crystal's structure, and relaxing or resizing it with learned potentials", "space_group": "P4/mmm", "cell": {"a": 3.862, "c": 7.788}, "sites": [["Mo", "1a", 0, 0, 0], ["Rh", "1c", 0.5, 0.5, 0], ["Rh", "1d", 0.5, 0.5, 0.5], ["Rh", "4i", 0, 0.5, 0.2366], ["In", "1b", 0, 0, 0.5]]}}, "notes_on_the_results": {"notes": ["The relaxed crystal is itself among the listed phases, one built by analogy with a form of MoRh₆Sn.", "No lower state came from starting with parallel or opposed spins."]}, "run_times": {"relaxation_and_ground_state": ["The learned potential PET-MAD, first guess at the structure, which DFT may not use (8 atoms): 15 s on 4 vCPUs (AMD EPYC).", "r²SCAN single point, 11 runs: from 7 s (8 atoms, 294 k-points, light settings) to 29 s (16 atoms, 196 k-points, spin-polarised, light settings) on 4 vCPUs (AMD EPYC), summing to 2.5 min.", "r²SCAN single point (16 atoms, 150 k-points, spin-polarised, light settings): 12 s on 16 vCPUs (AMD EPYC).", "r²SCAN relaxation (8 atoms, 384 k-points, 4 steps): 18 s on 4 vCPUs (AMD EPYC).", "r²SCAN single point with band energies (8 atoms, 384 k-points, bands at 175 k-points): 16 s on 4 vCPUs (AMD EPYC).", "Together these used 17 vCPU-minutes."]}}